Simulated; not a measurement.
{"formula": "MgZnGeO4", "space_group": "P4_122", "property": "second-order optical susceptibility", "method": {"name": "the symmetry of the structure as r²SCAN relaxed it, within 0.03 Å", "program": "dft", "known_error": "It is exact for that structure, but the relaxation can lose a weak distortion, and can't find one that the starting structure's symmetry forbids."}, "notes": ["It is zero at low frequency, since the point group allows only d₁₄ = −d₂₅, which Kleinman's symmetry forbids there. At higher frequencies d₁₄ needn't be zero.", "The remaining notes are on the crystal's structure and ground state.", "The gap in r²SCAN is typically 20 to 30% too narrow, by our tests."], "values": {"powder_d_pm_per_V": 0.0, "largest_d_with_pump_and_harmonic_polarised_alike_pm_per_V": 0.0}, "structure": {"cell": {"a": 5.895, "c": 8.255}, "sites": [["Mg", "4a", 0, 0.2494, 0], ["Zn", "4c", 0.249, 0.249, 0.375], ["Ge", "4b", 0.5, 0.246, 0], ["O", "8d", 0.0327, 0.2676, 0.7504], ["O", "8d", 0.2679, 0.4812, 0.9809]], "relaxed_in": "r²SCAN", "starting_structure": "a calculated one from the Open Quantum Materials Database"}, "ground_state": {"method": "r²SCAN", "program": "dft", "energy_above_hull_meV_per_atom": 0, "magnetic_order": "none"}}